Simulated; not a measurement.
{"formula": "ZrCl2", "space_group": "R3m", "property": "band gap under pressure", "method": {"name": "r²SCAN+rVV10, from cells of slightly less and more volume with the shape and atoms relaxed, at 0 K", "program": "dft", "known_error": "In our tests of r²SCAN on nine mostly stiff crystals without moments, the gap's dE/d ln V was on average 1.0 eV from the measured one and its dE/dP 7 meV per GPa, though a soft crystal's error per GPa can be many times that."}, "notes": ["Its molecules, chains or layers are only weakly bound to one another, so the modulus, and any slope per GPa, is rough."], "caution": "Some of these results are doubtful; see the notes after them.", "structure": {"cell": {"a": 3.389, "c": 19.378}, "sites": [["Zr", "3a", 0, 0, 0], ["Cl", "3a", 0, 0, 0.245], ["Cl", "3a", 0, 0, 0.4217]], "relaxed_in": "r²SCAN+rVV10", "starting_structure": "a measured one from the Crystallography Open Database"}, "values": {"gap_slope_with_pressure_meV_per_GPa": -9.7, "gap_slope_with_log_volume_eV": 0.31, "least_direct_gap_slope_with_log_volume_eV": 0.06, "hydrostatic_bulk_modulus_GPa": 31.6}, "ground_state": {"method": "r²SCAN+rVV10", "program": "dft", "energy_above_hull_meV_per_atom": 0, "band_gap_eV": 1.02, "magnetic_order": "none"}, "notes_on_the_results": {"notes": ["With 2% less and more volume (steps of 0.02 in ln V), and the shape and atoms relaxed, the pressure changes by +0.72 and −0.55 GPa, which is a bulk modulus of 31.6 GPa. Each 1% of volume changes a by 0.13% and c by 0.73%.", "The r²SCAN+rVV10 gap changes by −4 meV when squeezed and by +8 meV when stretched, so dE/d ln V is 0.31 eV and dE/dP is −9.7 meV per GPa. The two sides differ, so that slope is rough.", "The least direct gap changes by −2 meV when squeezed and by 0 meV when stretched, so its dE/d ln V is 0.06 eV and its dE/dP is −1.8 meV per GPa. The two sides differ, so that slope is rough.", "A slope of under 1 eV in the volume is within the method's error, so even its sign is unsure.", "The remaining notes are on the crystal's structure and ground state.", "Learned potentials relaxed some other structures of this formula and put them higher, and DFT didn't calculate them, so one may still be lower.", "At its size, the gap in r²SCAN+rVV10 is typically 20 to 40% too narrow, by our tests, and can be under half the real one."]}, "run_times": {"this_property": ["r²SCAN+rVV10 relaxation in a fixed cell, 7 runs (3 atoms, 722 k-points): from 8 s to 12 s (both of those: 3 steps) on 4 vCPUs (AMD EPYC), summing to 75 s.", "r²SCAN+rVV10 single point with band energies, 3 runs (3 atoms, 196 k-points, bands at 60 k-points): 7 s each on 4 vCPUs (AMD EPYC), summing to 21 s.", "Together these used 6.4 vCPU-minutes."]}}